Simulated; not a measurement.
{"series": "Guests between the atoms in WS2 (P6_3/mmc)", "what_changes": "the guest", "about": "These values are gathered from the members' own records, and the series may have further members that aren't given here. A pair of members is compared in the methods that have both. The methods disagree on it if two put it in opposite orders, each by more than any stated margin, and it's otherwise too close to tell if one is within that margin. Signs are counted likewise. A percentage is null where the mean size is within the margin. Agreement between methods doesn't show that they're right.", "quantities": [{"quantity": "the donor level, at which it stops being positive, in eV below the conduction-band bottom", "methods_and_checks": ["Each member is one guest atom in a supercell at one k-point, corrected for the cell's size, and usually by a larger cell in r²SCAN, which in narrow gaps has four. With VASP its structures were searched for in PBEsol and relaxed in r²SCAN, with rVV10 where that is named. The hybrids HSE06 and DD-RSH-CAM, in our DFT code, start mainly from those and from each other's, and r²SCAN's levels are set against HSE06's band edges, so the three aren't independent. Spin–orbit coupling is left out. Where an element has several sites, members may be on different ones. A value that isn't settled is left out, and the members' own records have further doubts. On 104 measured levels r²SCAN was 14% of the gap off on average, which passed our mark. It missed on 3d metals on a site and in Ge. On 105 measured levels HSE06 was 13% of the gap off on average, which passed our mark. It missed on 3d metals on a site, on interstitials and in Ge. On 98 measured levels DD-RSH-CAM was 16% of the gap off on average, which passed our mark. It missed on 3d metals on a site, on interstitials, in Ge, on single acceptors, on interstitial hydrogen and on 3d metals. The tests of the method as it's run here weren't blind: the calculation, and our rules for which values count, were refined after results on those cases had been seen, though nothing was fitted to them. In earlier blind tests against measurement, all three passed our mark on hydrogen and missed it on single donors, and r²SCAN passed it on 3d metals and missed it on single acceptors. A level in the gap is never negative, so the tally of signs says nothing here."], "members": [{"member": "H", "note": "It was also given starting structures that our other runs suggested, which other members may have lacked.", "r²SCAN+rVV10": 0.5, "HSE06": 0.56, "DD-RSH-CAM": 0.63}, {"member": "Li", "note": "A hydrogen-like model gives it in each method.", "r²SCAN+rVV10": 0.08, "HSE06": 0.08, "DD-RSH-CAM": 0.08}, {"member": "B", "r²SCAN+rVV10": 1.2, "HSE06": 1.23, "DD-RSH-CAM": 1.21}, {"member": "C", "note": "None was found in each method."}, {"member": "N", "note": "None was found in each method."}, {"member": "O", "note": "None is counted, though there may be one, in each method."}, {"member": "F", "note": "It is (+1/−1) in DD-RSH-CAM. None was found in r²SCAN+rVV10 and HSE06.", "DD-RSH-CAM": 1.47}, {"member": "Na", "note": "A hydrogen-like model gives it in each method.", "r²SCAN+rVV10": 0.08, "HSE06": 0.08, "DD-RSH-CAM": 0.08}, {"member": "Mg", "note": "It is probably shallower than is given in r²SCAN+rVV10. A spread carrier makes it less sure in HSE06 and DD-RSH-CAM.", "r²SCAN+rVV10": 0.14, "HSE06": 0.3, "DD-RSH-CAM": 0.35}, {"member": "Al", "note": "A hydrogen-like model gives it in each method.", "r²SCAN+rVV10": 0.08, "HSE06": 0.08, "DD-RSH-CAM": 0.08}, {"member": "P", "note": "None was found in each method."}, {"member": "Cl", "note": "It is (+1/−1) in each method.", "r²SCAN+rVV10": 1.17, "HSE06": 1.24, "DD-RSH-CAM": 1.24}, {"member": "Ar", "note": "None was found in each method."}, {"member": "K", "note": "A hydrogen-like model gives it in each method.", "r²SCAN+rVV10": 0.08, "HSE06": 0.08, "DD-RSH-CAM": 0.08}, {"member": "Ti", "note": "A spread carrier makes it less sure in HSE06 and DD-RSH-CAM.", "r²SCAN+rVV10": 0.04, "HSE06": 0.13, "DD-RSH-CAM": 0.22}, {"member": "Cr", "note": "A spread carrier makes it less sure in DD-RSH-CAM. It isn't settled in r²SCAN+rVV10 and HSE06.", "DD-RSH-CAM": 0.2}, {"member": "Mn", "note": "A spread carrier makes it less sure in HSE06. It isn't settled in DD-RSH-CAM. It was also given starting structures that our other runs suggested, which other members may have lacked.", "r²SCAN+rVV10": 0.44, "HSE06": 0.03}, {"member": "Fe", "r²SCAN+rVV10": 0.71, "HSE06": 0.27, "DD-RSH-CAM": 0.15}, {"member": "Co", "r²SCAN+rVV10": 1.0, "HSE06": 0.55, "DD-RSH-CAM": 0.22}, {"member": "Ni", "r²SCAN+rVV10": 1.48, "HSE06": 1.2, "DD-RSH-CAM": 0.08}, {"member": "Cu", "note": "A hydrogen-like model gives it in r²SCAN+rVV10. A spread carrier makes it less sure in HSE06 and DD-RSH-CAM.", "r²SCAN+rVV10": 0.08, "HSE06": 0.08, "DD-RSH-CAM": 0.24}, {"member": "Zn", "r²SCAN+rVV10": 0.73, "HSE06": 0.71, "DD-RSH-CAM": 0.71}, {"member": "As", "note": "It is (+1/−1) in each method. At a charge of −1 it has taken one S's site in r²SCAN+rVV10, so the atom without a site is the host's.", "r²SCAN+rVV10": 1.01, "HSE06": 1.18, "DD-RSH-CAM": 1.15}, {"member": "Mo", "r²SCAN+rVV10": 0.45, "HSE06": 0.42, "DD-RSH-CAM": 0.34}, {"member": "Ru", "r²SCAN+rVV10": 1.19, "HSE06": 1.13, "DD-RSH-CAM": 1.04}, {"member": "Pd", "note": "None was found in HSE06 and DD-RSH-CAM. None is counted, though there may be one, in r²SCAN+rVV10."}, {"member": "Ag", "note": "It is probably shallower than is given in r²SCAN+rVV10. A spread carrier makes it less sure in HSE06 and DD-RSH-CAM.", "r²SCAN+rVV10": 0.12, "HSE06": 0.23, "DD-RSH-CAM": 0.26}, {"member": "Ta", "note": "It is (+2/0) in HSE06. It was also given starting structures that our other runs suggested, which other members may have lacked. At a charge of +1, 0, −1 and −2 it has taken one W's site in r²SCAN+rVV10, so the atom without a site is the host's.", "r²SCAN+rVV10": 0.95, "HSE06": 1.08, "DD-RSH-CAM": 1.11}, {"member": "Au", "r²SCAN+rVV10": 0.37, "HSE06": 0.3, "DD-RSH-CAM": 0.43}], "agreement": {"margin": 0.05, "all methods": {"on_each_member's_sign": {"agree": 19, "disagree": 0, "too_close_to_tell": 2}, "on_each_pair's_order": {"agree": 130, "disagree": 34, "too_close_to_tell": 46}}, "r²SCAN+rVV10 against DD-RSH-CAM": {"on_each_member's_sign": {"agree": 19, "disagree": 0, "too_close_to_tell": 1}, "on_each_pair's_order": {"agree": 122, "disagree": 30, "too_close_to_tell": 38}, "mean_difference": 0.088, "mean_absolute_difference_as_percent_of_the_mean_size": 44.1, "mean_absolute_difference_in_changes_between_members_as_percent_of_their_mean_size": 74.4}, "HSE06 against DD-RSH-CAM": {"on_each_member's_sign": {"agree": 20, "disagree": 0}, "on_each_pair's_order": {"agree": 134, "disagree": 18, "too_close_to_tell": 38}, "mean_difference": 0.0615, "mean_absolute_difference_as_percent_of_the_mean_size": 24.2, "mean_absolute_difference_in_changes_between_members_as_percent_of_their_mean_size": 43.8}}}, {"quantity": "the acceptor level, at which it turns negative, in eV above the valence-band top", "methods_and_checks": ["Each member is one guest atom in a supercell at one k-point, corrected for the cell's size, and usually by a larger cell in r²SCAN, which in narrow gaps has four. With VASP its structures were searched for in PBEsol and relaxed in r²SCAN, with rVV10 where that is named. The hybrids HSE06 and DD-RSH-CAM, in our DFT code, start mainly from those and from each other's, and r²SCAN's levels are set against HSE06's band edges, so the three aren't independent. Spin–orbit coupling is left out. Where an element has several sites, members may be on different ones. A value that isn't settled is left out, and the members' own records have further doubts. On 104 measured levels r²SCAN was 14% of the gap off on average, which passed our mark. It missed on 3d metals on a site and in Ge. On 105 measured levels HSE06 was 13% of the gap off on average, which passed our mark. It missed on 3d metals on a site, on interstitials and in Ge. On 98 measured levels DD-RSH-CAM was 16% of the gap off on average, which passed our mark. It missed on 3d metals on a site, on interstitials, in Ge, on single acceptors, on interstitial hydrogen and on 3d metals. The tests of the method as it's run here weren't blind: the calculation, and our rules for which values count, were refined after results on those cases had been seen, though nothing was fitted to them. In earlier blind tests against measurement, all three passed our mark on hydrogen and missed it on single donors, and r²SCAN passed it on 3d metals and missed it on single acceptors. A level in the gap is never negative, so the tally of signs says nothing here."], "members": [{"member": "H", "note": "It was also given starting structures that our other runs suggested, which other members may have lacked.", "r²SCAN+rVV10": 1.17, "HSE06": 1.11, "DD-RSH-CAM": 1.14}, {"member": "Li", "note": "None was found in each method."}, {"member": "B", "r²SCAN+rVV10": 0.56, "HSE06": 0.44, "DD-RSH-CAM": 0.49}, {"member": "C", "r²SCAN+rVV10": 0.62, "HSE06": 0.63, "DD-RSH-CAM": 0.67}, {"member": "N", "r²SCAN+rVV10": 0.69, "HSE06": 0.67, "DD-RSH-CAM": 0.71}, {"member": "O", "note": "None is counted, though there may be one, in each method."}, {"member": "F", "note": "It is (+1/−1) in DD-RSH-CAM. A hydrogen-like model gives it in r²SCAN+rVV10 and HSE06.", "r²SCAN+rVV10": 0.09, "HSE06": 0.09, "DD-RSH-CAM": 0.15}, {"member": "Na", "note": "None was found in each method."}, {"member": "Mg", "note": "None is counted, though there may be one, in each method."}, {"member": "Al", "note": "None is counted, though there may be one, in each method."}, {"member": "P", "note": "A hydrogen-like model gives it in r²SCAN+rVV10.", "r²SCAN+rVV10": 0.09, "HSE06": 0.14, "DD-RSH-CAM": 0.2}, {"member": "Cl", "note": "It is (+1/−1) in each method.", "r²SCAN+rVV10": 0.41, "HSE06": 0.35, "DD-RSH-CAM": 0.38}, {"member": "Ar", "note": "None was found in each method."}, {"member": "K", "note": "None was found in each method."}, {"member": "Ti", "note": "None is counted, though there may be one, in each method."}, {"member": "Cr", "note": "None was found in DD-RSH-CAM. None is counted, though there may be one, in r²SCAN+rVV10 and HSE06."}, {"member": "Mn", "note": "None was found in HSE06. None is counted, though there may be one, in DD-RSH-CAM. It was also given starting structures that our other runs suggested, which other members may have lacked.", "r²SCAN+rVV10": 1.41}, {"member": "Fe", "note": "None was found in HSE06 and DD-RSH-CAM.", "r²SCAN+rVV10": 1.4}, {"member": "Co", "note": "None was found in DD-RSH-CAM.", "r²SCAN+rVV10": 0.89, "HSE06": 1.39}, {"member": "Ni", "note": "None is counted, though there may be one, in each method."}, {"member": "Cu", "note": "None was found in each method."}, {"member": "Zn", "note": "None is counted, though there may be one, in each method."}, {"member": "As", "note": "It is (+1/−1) in each method. At a charge of −1 it has taken one S's site in r²SCAN+rVV10, so the atom without a site is the host's.", "r²SCAN+rVV10": 0.57, "HSE06": 0.41, "DD-RSH-CAM": 0.47}, {"member": "Mo", "r²SCAN+rVV10": 1.26, "HSE06": 1.38, "DD-RSH-CAM": 1.39}, {"member": "Ru", "r²SCAN+rVV10": 0.84, "HSE06": 0.95, "DD-RSH-CAM": 1.04}, {"member": "Pd", "note": "None was found in HSE06 and DD-RSH-CAM. None is counted, though there may be one, in r²SCAN+rVV10."}, {"member": "Ag", "note": "None was found in r²SCAN+rVV10. None is counted, though there may be one, in HSE06 and DD-RSH-CAM."}, {"member": "Ta", "note": "It was also given starting structures that our other runs suggested, which other members may have lacked. At a charge of +1, 0, −1 and −2 it has taken one W's site in r²SCAN+rVV10, so the atom without a site is the host's.", "r²SCAN+rVV10": 1.28, "HSE06": 1.38, "DD-RSH-CAM": 1.39}, {"member": "Au", "r²SCAN+rVV10": 1.29, "HSE06": 1.35, "DD-RSH-CAM": 1.37}], "agreement": {"margin": 0.05, "all methods": {"on_each_member's_sign": {"agree": 13, "disagree": 0}, "on_each_pair's_order": {"agree": 66, "disagree": 1, "too_close_to_tell": 11}}, "HSE06 against r²SCAN+rVV10": {"on_each_member's_sign": {"agree": 13, "disagree": 0}, "on_each_pair's_order": {"agree": 66, "disagree": 1, "too_close_to_tell": 11}, "mean_difference": 0.0408, "mean_absolute_difference_as_percent_of_the_mean_size": 14.0, "mean_absolute_difference_in_changes_between_members_as_percent_of_their_mean_size": 33.9}, "DD-RSH-CAM against r²SCAN+rVV10": {"on_each_member's_sign": {"agree": 12, "disagree": 0}, "on_each_pair's_order": {"agree": 59, "disagree": 0, "too_close_to_tell": 7}, "mean_difference": 0.0442, "mean_absolute_difference_as_percent_of_the_mean_size": 11.2, "mean_absolute_difference_in_changes_between_members_as_percent_of_their_mean_size": 20.6}}}, {"quantity": "formation energy from the elements at 0 K, with the Fermi level in mid-gap, in eV", "methods_and_checks": ["The guest comes from its element at 0 K, and any atom that it replaces returns to its own, so no compound limits their chemical potentials. The Fermi level is in the middle of HSE06's gap, and each method has its own lowest charge there. The elements have r²SCAN's structures and magnetic orders in each method, but for weak moments and moves worth under 0.05 eV, and any change that r²SCAN found in a larger supercell is added in each. Unless it's noted otherwise, the r²SCAN and rev-vdW-DF2 values are VASP's, shifted by our DFT code's difference from it on single points in r²SCAN. The HSE06 value comes from the same code and supercells as its levels, with no dispersion forces. The rev-vdW-DF2 value comes from single points in VASP on r²SCAN's structures and spins, at each charge within 0.5 eV of the lowest in r²SCAN. HSE06's and rev-vdW-DF2's formation energies haven't been checked against measurements."], "members": [{"member": "H", "note": "It was also given starting structures that our other runs suggested, which other members may have lacked.", "r²SCAN+rVV10": 1.54, "HSE06": 1.71, "rev-vdW-DF2": 1.51}, {"member": "Li", "r²SCAN+rVV10": -0.86, "HSE06": -0.68, "rev-vdW-DF2": -0.75}, {"member": "B", "r²SCAN+rVV10": 3.49, "HSE06": 3.53, "rev-vdW-DF2": 3.29}, {"member": "C", "r²SCAN+rVV10": 3.6, "HSE06": 3.81, "rev-vdW-DF2": 3.43}, {"member": "N", "r²SCAN+rVV10": 2.52, "HSE06": 3.01, "rev-vdW-DF2": 2.29}, {"member": "O", "r²SCAN+rVV10": -0.05, "HSE06": 0.26, "rev-vdW-DF2": -0.05}, {"member": "F", "r²SCAN+rVV10": -1.02, "HSE06": -0.65, "rev-vdW-DF2": -1.09}, {"member": "Na", "r²SCAN+rVV10": -0.2, "HSE06": 0.11, "rev-vdW-DF2": 0.07}, {"member": "Mg", "r²SCAN+rVV10": 0.51, "HSE06": 0.88, "rev-vdW-DF2": 0.67}, {"member": "Al", "r²SCAN+rVV10": 2.11, "HSE06": 2.38, "rev-vdW-DF2": 1.86}, {"member": "P", "r²SCAN+rVV10": 3.11, "HSE06": 3.12, "rev-vdW-DF2": 3.06}, {"member": "Cl", "r²SCAN+rVV10": 2.56, "HSE06": 2.9, "rev-vdW-DF2": 2.3}, {"member": "Ar", "r²SCAN+rVV10": 3.91, "HSE06": 4.16, "rev-vdW-DF2": 3.77}, {"member": "K", "r²SCAN+rVV10": 1.2, "HSE06": 1.56, "rev-vdW-DF2": 1.27}, {"member": "Ti", "note": "The charge in mid-gap is +2 in r²SCAN+rVV10, +2 in HSE06, +1 in rev-vdW-DF2. HSE06's value rests on elemental Ti, and a hybrid is poorly suited to a metal with partly filled d bands.", "r²SCAN+rVV10": 1.47, "HSE06": 1.4, "rev-vdW-DF2": 1.89}, {"member": "Cr", "r²SCAN+rVV10": 1.64, "rev-vdW-DF2": 2.26}, {"member": "Mn", "note": "The charge in mid-gap is +2 in r²SCAN+rVV10, +2 in HSE06, 0 in rev-vdW-DF2. HSE06's value rests on elemental Mn, and a hybrid is poorly suited to a magnetic metal. It was also given starting structures that our other runs suggested, which other members may have lacked.", "r²SCAN+rVV10": 1.57, "HSE06": 1.23, "rev-vdW-DF2": 2.21}, {"member": "Fe", "note": "The charge in mid-gap is +1 in r²SCAN+rVV10, +1 in HSE06, 0 in rev-vdW-DF2. HSE06's value rests on elemental Fe, and a hybrid is poorly suited to a magnetic metal.", "r²SCAN+rVV10": 2.08, "HSE06": 1.82, "rev-vdW-DF2": 2.1}, {"member": "Co", "note": "The charge in mid-gap is 0 in r²SCAN+rVV10, +1 in HSE06, −1 in rev-vdW-DF2. HSE06's value rests on elemental Co, and a hybrid is poorly suited to a magnetic metal.", "r²SCAN+rVV10": 1.54, "HSE06": 1.31, "rev-vdW-DF2": 1.42}, {"member": "Ni", "note": "HSE06's value rests on elemental Ni, and a hybrid is poorly suited to a magnetic metal.", "r²SCAN+rVV10": 0.64, "HSE06": 0.76, "rev-vdW-DF2": 0.67}, {"member": "Cu", "r²SCAN+rVV10": 1.28, "HSE06": 1.33, "rev-vdW-DF2": 1.37}, {"member": "Zn", "note": "The charge in mid-gap is +1 in r²SCAN+rVV10, +1 in HSE06, 0 in rev-vdW-DF2.", "r²SCAN+rVV10": 1.97, "HSE06": 2.24, "rev-vdW-DF2": 1.9}, {"member": "As", "note": "At a charge of −1 it has taken one S's site in r²SCAN+rVV10, so the atom without a site is the host's.", "r²SCAN+rVV10": 4.79, "HSE06": 4.8, "rev-vdW-DF2": 4.67}, {"member": "Mo", "note": "The charge in mid-gap is +1 in r²SCAN+rVV10, +1 in HSE06, 0 in rev-vdW-DF2. HSE06's value rests on elemental Mo, and a hybrid is poorly suited to a metal with partly filled d bands.", "r²SCAN+rVV10": 4.4, "HSE06": 4.5, "rev-vdW-DF2": 4.79}, {"member": "Ru", "note": "The charge in mid-gap is 0 in r²SCAN+rVV10, 0 in HSE06, −1 in rev-vdW-DF2. HSE06's value rests on elemental Ru, and a hybrid is poorly suited to a metal with partly filled d bands.", "r²SCAN+rVV10": 3.25, "HSE06": 3.07, "rev-vdW-DF2": 3.39}, {"member": "Pd", "note": "HSE06's value rests on elemental Pd, and a hybrid is poorly suited to a metal with partly filled d bands.", "r²SCAN+rVV10": 1.43, "HSE06": 1.26, "rev-vdW-DF2": 1.46}, {"member": "Ag", "r²SCAN+rVV10": 2.15, "HSE06": 2.31, "rev-vdW-DF2": 2.24}, {"member": "Ta", "note": "The charge in mid-gap is 0 in r²SCAN+rVV10, 0 in HSE06, +1 in rev-vdW-DF2. HSE06's value rests on elemental Ta, and a hybrid is poorly suited to a metal with partly filled d bands. It was also given starting structures that our other runs suggested, which other members may have lacked. At a charge of +1, 0, −1 and −2 it has taken one W's site in r²SCAN+rVV10, so the atom without a site is the host's.", "r²SCAN+rVV10": 4.0, "HSE06": 4.01, "rev-vdW-DF2": 4.36}, {"member": "Au", "r²SCAN+rVV10": 3.05, "HSE06": 3.15, "rev-vdW-DF2": 3.06}], "agreement": {"margin": 0.1, "all methods": {"on_each_member's_sign": {"agree": 27, "disagree": 1, "too_close_to_tell": 1}, "on_each_pair's_order": {"agree": 350, "disagree": 19, "too_close_to_tell": 37}}, "rev-vdW-DF2 against r²SCAN+rVV10": {"on_each_member's_sign": {"agree": 27, "disagree": 0, "too_close_to_tell": 2}, "on_each_pair's_order": {"agree": 363, "disagree": 8, "too_close_to_tell": 35}, "mean_difference": 0.06, "mean_absolute_difference_as_percent_of_the_mean_size": 8.3, "mean_absolute_difference_in_changes_between_members_as_percent_of_their_mean_size": 15.4}, "HSE06 against r²SCAN+rVV10": {"on_each_member's_sign": {"agree": 26, "disagree": 1, "too_close_to_tell": 1}, "on_each_pair's_order": {"agree": 347, "disagree": 6, "too_close_to_tell": 25}, "mean_difference": 0.116, "mean_absolute_difference_as_percent_of_the_mean_size": 9.5, "mean_absolute_difference_in_changes_between_members_as_percent_of_their_mean_size": 14.0}}}, {"quantity": "its charge with the Fermi level in mid-gap", "methods_and_checks": ["Each member is one guest atom in a supercell at one k-point, corrected for the cell's size, and usually by a larger cell in r²SCAN, which in narrow gaps has four. With VASP its structures were searched for in PBEsol and relaxed in r²SCAN, with rVV10 where that is named. The hybrids HSE06 and DD-RSH-CAM, in our DFT code, start mainly from those and from each other's, and r²SCAN's levels are set against HSE06's band edges, so the three aren't independent. Spin–orbit coupling is left out. Where an element has several sites, members may be on different ones. A value that isn't settled is left out, and the members' own records have further doubts. On 104 measured levels r²SCAN was 14% of the gap off on average, which passed our mark. It missed on 3d metals on a site and in Ge. On 105 measured levels HSE06 was 13% of the gap off on average, which passed our mark. It missed on 3d metals on a site, on interstitials and in Ge. On 98 measured levels DD-RSH-CAM was 16% of the gap off on average, which passed our mark. It missed on 3d metals on a site, on interstitials, in Ge, on single acceptors, on interstitial hydrogen and on 3d metals. The tests of the method as it's run here weren't blind: the calculation, and our rules for which values count, were refined after results on those cases had been seen, though nothing was fitted to them. In earlier blind tests against measurement, all three passed our mark on hydrogen and missed it on single donors, and r²SCAN passed it on 3d metals and missed it on single acceptors. In the tallies, a charge of 0 or two equal charges count as too close to tell."], "members": [{"member": "H", "note": "It was also given starting structures that our other runs suggested, which other members may have lacked.", "r²SCAN+rVV10": 1.0, "HSE06": 1.0, "DD-RSH-CAM": 1.0}, {"member": "Li", "r²SCAN+rVV10": 1.0, "HSE06": 1.0, "DD-RSH-CAM": 1.0}, {"member": "B", "r²SCAN+rVV10": -1.0, "HSE06": -1.0, "DD-RSH-CAM": -1.0}, {"member": "C", "r²SCAN+rVV10": -1.0, "HSE06": -1.0, "DD-RSH-CAM": -1.0}, {"member": "N", "r²SCAN+rVV10": -1.0, "HSE06": -1.0, "DD-RSH-CAM": -1.0}, {"member": "O", "r²SCAN+rVV10": 0.0, "HSE06": 0.0, "DD-RSH-CAM": 0.0}, {"member": "F", "r²SCAN+rVV10": -1.0, "HSE06": -1.0, "DD-RSH-CAM": -1.0}, {"member": "Na", "r²SCAN+rVV10": 1.0, "HSE06": 1.0, "DD-RSH-CAM": 1.0}, {"member": "Mg", "r²SCAN+rVV10": 2.0, "HSE06": 2.0, "DD-RSH-CAM": 2.0}, {"member": "Al", "r²SCAN+rVV10": 1.0, "HSE06": 1.0, "DD-RSH-CAM": 1.0}, {"member": "P", "r²SCAN+rVV10": -1.0, "HSE06": -1.0, "DD-RSH-CAM": -1.0}, {"member": "Cl", "r²SCAN+rVV10": -1.0, "HSE06": -1.0, "DD-RSH-CAM": -1.0}, {"member": "Ar", "r²SCAN+rVV10": 0.0, "HSE06": 0.0, "DD-RSH-CAM": 0.0}, {"member": "K", "r²SCAN+rVV10": 1.0, "HSE06": 1.0, "DD-RSH-CAM": 1.0}, {"member": "Ti", "r²SCAN+rVV10": 2.0, "HSE06": 2.0, "DD-RSH-CAM": 2.0}, {"member": "Cr", "r²SCAN+rVV10": 1.0, "DD-RSH-CAM": 1.0}, {"member": "Mn", "note": "It was also given starting structures that our other runs suggested, which other members may have lacked.", "r²SCAN+rVV10": 2.0, "HSE06": 2.0, "DD-RSH-CAM": 2.0}, {"member": "Fe", "r²SCAN+rVV10": 1.0, "HSE06": 1.0, "DD-RSH-CAM": 2.0}, {"member": "Co", "r²SCAN+rVV10": 0.0, "HSE06": 1.0, "DD-RSH-CAM": 1.0}, {"member": "Ni", "r²SCAN+rVV10": 0.0, "HSE06": 0.0, "DD-RSH-CAM": 1.0}, {"member": "Cu", "r²SCAN+rVV10": 1.0, "HSE06": 1.0, "DD-RSH-CAM": 1.0}, {"member": "Zn", "r²SCAN+rVV10": 1.0, "HSE06": 1.0, "DD-RSH-CAM": 1.0}, {"member": "As", "note": "At a charge of −1 it has taken one S's site in r²SCAN+rVV10, so the atom without a site is the host's.", "r²SCAN+rVV10": -1.0, "HSE06": -1.0, "DD-RSH-CAM": -1.0}, {"member": "Mo", "r²SCAN+rVV10": 1.0, "HSE06": 1.0, "DD-RSH-CAM": 1.0}, {"member": "Ru", "r²SCAN+rVV10": 0.0, "HSE06": 0.0, "DD-RSH-CAM": 0.0}, {"member": "Pd", "r²SCAN+rVV10": 0.0, "HSE06": 0.0, "DD-RSH-CAM": 0.0}, {"member": "Ag", "r²SCAN+rVV10": 1.0, "HSE06": 1.0, "DD-RSH-CAM": 1.0}, {"member": "Ta", "note": "It was also given starting structures that our other runs suggested, which other members may have lacked. At a charge of +1, 0, −1 and −2 it has taken one W's site in r²SCAN+rVV10, so the atom without a site is the host's.", "r²SCAN+rVV10": 0.0, "HSE06": 0.0, "DD-RSH-CAM": 0.0}, {"member": "Au", "r²SCAN+rVV10": 1.0, "HSE06": 1.0, "DD-RSH-CAM": 1.0}], "agreement": {"all methods": {"on_each_member's_sign": {"agree": 22, "disagree": 0, "too_close_to_tell": 7}, "on_each_pair's_order": {"agree": 269, "disagree": 0, "too_close_to_tell": 137}}, "DD-RSH-CAM against r²SCAN+rVV10": {"on_each_member's_sign": {"agree": 22, "disagree": 0, "too_close_to_tell": 7}, "on_each_pair's_order": {"agree": 270, "disagree": 0, "too_close_to_tell": 136}, "mean_difference": 0.103, "mean_absolute_difference_as_percent_of_the_mean_size": 12.0, "mean_absolute_difference_in_changes_between_members_as_percent_of_their_mean_size": 17.6}, "HSE06 against r²SCAN+rVV10": {"on_each_member's_sign": {"agree": 21, "disagree": 0, "too_close_to_tell": 7}, "on_each_pair's_order": {"agree": 267, "disagree": 0, "too_close_to_tell": 111}, "mean_difference": 0.0357, "mean_absolute_difference_as_percent_of_the_mean_size": 4.2, "mean_absolute_difference_in_changes_between_members_as_percent_of_their_mean_size": 6.5}}}, {"quantity": "the distance from the guest to its nearest atom at that charge, in Å", "methods_and_checks": ["It is VASP's, in the first supercell, after a search in PBEsol, and wasn't checked against measurement. Each functional relaxes from the last one's structure, and stops once it's predicted to gain under 8 meV more (16 in r²SCAN, after its first step), so distances may be a few hundredths of an Å off its own minimum, or still the last one's."], "members": [{"member": "H", "note": "It was also given starting structures that our other runs suggested, which other members may have lacked.", "r²SCAN+rVV10": 1.85}, {"member": "Li", "r²SCAN+rVV10": 2.43}, {"member": "B", "r²SCAN+rVV10": 1.71}, {"member": "C", "r²SCAN+rVV10": 1.67}, {"member": "N", "r²SCAN+rVV10": 1.68}, {"member": "O", "r²SCAN+rVV10": 1.48}, {"member": "F", "r²SCAN+rVV10": 2.45}, {"member": "Na", "r²SCAN+rVV10": 2.54}, {"member": "Mg", "r²SCAN+rVV10": 2.48}, {"member": "Al", "r²SCAN+rVV10": 2.44}, {"member": "P", "r²SCAN+rVV10": 1.89}, {"member": "Cl", "r²SCAN+rVV10": 2.61}, {"member": "Ar", "r²SCAN+rVV10": 2.64}, {"member": "K", "r²SCAN+rVV10": 2.65}, {"member": "Ti", "r²SCAN+rVV10": 2.46}, {"member": "Cr", "r²SCAN+rVV10": 2.46}, {"member": "Mn", "note": "It was also given starting structures that our other runs suggested, which other members may have lacked.", "r²SCAN+rVV10": 2.44}, {"member": "Fe", "r²SCAN+rVV10": 2.16}, {"member": "Co", "r²SCAN+rVV10": 2.1}, {"member": "Ni", "r²SCAN+rVV10": 2.11}, {"member": "Cu", "r²SCAN+rVV10": 2.13}, {"member": "Zn", "r²SCAN+rVV10": 2.46}, {"member": "As", "note": "At a charge of −1 it has taken one S's site in r²SCAN+rVV10, so the atom without a site is the host's.", "r²SCAN+rVV10": 2.06}, {"member": "Mo", "r²SCAN+rVV10": 2.5}, {"member": "Ru", "r²SCAN+rVV10": 2.21}, {"member": "Pd", "r²SCAN+rVV10": 2.2}, {"member": "Ag", "r²SCAN+rVV10": 2.53}, {"member": "Ta", "note": "It was also given starting structures that our other runs suggested, which other members may have lacked. At a charge of +1, 0, −1 and −2 it has taken one W's site in r²SCAN+rVV10, so the atom without a site is the host's.", "r²SCAN+rVV10": 2.42}, {"member": "Au", "r²SCAN+rVV10": 2.19}]}]}